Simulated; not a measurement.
{"series": "A molecule breaks one of a surface atom's bonds (the etchant: HBr; the proton's relay: none; the atom's end groups: H; the atom's bonds to the solid: 3; the kind of bond: an end group's)", "what_changes": "the surface and its site", "about": "These values are gathered from the members' own records, and the series may have further members that aren't given here. A pair of members is compared in the methods that have both. The methods disagree on it if two put it in opposite orders, each by more than any stated margin, and it's otherwise too close to tell if one is within that margin. Signs are counted likewise. A percentage is null where the mean size is within the margin. Agreement between methods doesn't show that they're right.", "quantities": [{"quantity": "the barrier from the lowest earlier minimum on the surface to the saddle, in eV", "methods_and_checks": ["Plane-wave PAW DFT on slabs in VASP 6.6.1, with no zero-point terms. A learned potential proposed the structures, r²SCAN+rVV10 converged them, and any other method is a single point on those. Where 17 saddles from the same search were set against experiments, mostly for small molecules on silicon and metals, r²SCAN+rVV10's energy from the gas was off by 0.38 eV on average (70% of their mean size), and too low in 16. Against seven measured activation energies of eliminations from silanes, halodisilanes and germanes in the gas, r²SCAN+rVV10 with zero-point terms was off by 0.18 eV on average (8%), and missed our mark on the changes between like reactions (0.28 eV off, or about 100% of their mean size). On those molecules ωB97M-V (7%) and CCSD(T) (5%) met our marks. The highest step of one atom's removal didn't predict the measured activation energies of eight whole etches of Si and SiO₂, and missed our mark. Three of those, all by halogens or their atoms, had a stage for which no path to a stable product was found, and the other five were off by 0.8 eV on average (about 80%). These checks, and any counts of repeated searches, are from calculations in our DFT code, another code. The quickest 26 of 28 steps that were searched afresh in both codes had the same sort of outcome, though in one a search found only a part of the path. Their r²SCAN+rVV10 barriers and other energies differed by a mean 0.018 eV (under 2%), and by at most 0.05 eV but for two reaction energies (0.13 and 0.28 eV), whose searches probably found different products. The other 2 weren't compared. RPBE has no dispersion term, so can put a state that dispersion binds, as it does a large adsorbed molecule, far too high. The methods' agreement is therefore also counted without it. A value “on a cluster” is a hybrid's on the slab, corrected to the named method on a cluster that is cut from it, and so isn't independent of that hybrid's."], "members": [{"member": "Ge(100)-(2×1), with one H on each dimer atom; site 1; (*Ge)₂(*GeH)GeH; bond to H", "r²SCAN+rVV10": 0.94, "HSE06-D3(BJ)": 0.96, "rev-vdW-DF2": 0.7, "RPBE": 0.97, "ωB97M-V on a cluster": 1.03}, {"member": "Ge(110), with one H on each top Ge atom; site 1; (*Ge)(*GeH)₂GeH; bond to H", "r²SCAN+rVV10": 1.13, "CCSD(T) on a cluster": 1.46, "HSE06-D3(BJ)": 1.2, "rev-vdW-DF2": 0.98, "RPBE": 1.13, "ωB97M-V on a cluster": 1.32}, {"member": "Ge(111), with one H on each top Ge atom; site 1; (*Ge)₃GeH; bond to H", "r²SCAN+rVV10": 1.01, "CCSD(T) on a cluster": 1.33, "HSE06-D3(BJ)": 1.07, "rev-vdW-DF2": 0.88, "RPBE": 1.17, "ωB97M-V on a cluster": 1.18}, {"member": "Si(110), with one H on each top Si atom; site 1; (*Si)(*SiH)₂SiH; bond to H", "r²SCAN+rVV10": 1.21, "CCSD(T) on a cluster": 1.48, "HSE06-D3(BJ)": 1.25, "rev-vdW-DF2": 1.11, "RPBE": 1.34, "ωB97M-V on a cluster": 1.38}], "agreement": {"margin": 0.03, "all methods but RPBE and ωB97M-V on a cluster and CCSD(T) on a cluster": {"on_each_member's_sign": {"agree": 4, "disagree": 0}, "on_each_pair's_order": {"agree": 6, "disagree": 0}}, "all methods": {"on_each_member's_sign": {"agree": 4, "disagree": 0}, "on_each_pair's_order": {"agree": 4, "disagree": 1, "too_close_to_tell": 1}}, "HSE06-D3(BJ) against r²SCAN+rVV10": {"on_each_member's_sign": {"agree": 4, "disagree": 0}, "on_each_pair's_order": {"agree": 6, "disagree": 0}, "mean_difference": 0.0475, "mean_absolute_difference_as_percent_of_the_mean_size": 4.4, "mean_absolute_difference_in_changes_between_members_as_percent_of_their_mean_size": 18.3}, "rev-vdW-DF2 against r²SCAN+rVV10": {"on_each_member's_sign": {"agree": 4, "disagree": 0}, "on_each_pair's_order": {"agree": 6, "disagree": 0}, "mean_difference": -0.155, "mean_absolute_difference_as_percent_of_the_mean_size": 14.5, "mean_absolute_difference_in_changes_between_members_as_percent_of_their_mean_size": 47.3}, "RPBE against r²SCAN+rVV10": {"on_each_member's_sign": {"agree": 4, "disagree": 0}, "on_each_pair's_order": {"agree": 5, "disagree": 1}, "mean_difference": 0.08, "mean_absolute_difference_as_percent_of_the_mean_size": 7.5, "mean_absolute_difference_in_changes_between_members_as_percent_of_their_mean_size": 62.4}, "ωB97M-V on a cluster against r²SCAN+rVV10": {"on_each_member's_sign": {"agree": 4, "disagree": 0}, "on_each_pair's_order": {"agree": 6, "disagree": 0}, "mean_difference": 0.155, "mean_absolute_difference_as_percent_of_the_mean_size": 14.5, "mean_absolute_difference_in_changes_between_members_as_percent_of_their_mean_size": 32.3}, "CCSD(T) on a cluster against r²SCAN+rVV10": {"on_each_member's_sign": {"agree": 3, "disagree": 0}, "on_each_pair's_order": {"agree": 2, "disagree": 0, "too_close_to_tell": 1}, "mean_difference": 0.307, "mean_absolute_difference_as_percent_of_the_mean_size": 27.5, "mean_absolute_difference_in_changes_between_members_as_percent_of_their_mean_size": 30.0}}}, {"quantity": "the largest rise on the whole way from the reactants to the products, any desorption included, in eV", "methods_and_checks": ["Plane-wave PAW DFT on slabs in VASP 6.6.1, with no zero-point terms. A learned potential proposed the structures, r²SCAN+rVV10 converged them, and any other method is a single point on those. Where 17 saddles from the same search were set against experiments, mostly for small molecules on silicon and metals, r²SCAN+rVV10's energy from the gas was off by 0.38 eV on average (70% of their mean size), and too low in 16. Against seven measured activation energies of eliminations from silanes, halodisilanes and germanes in the gas, r²SCAN+rVV10 with zero-point terms was off by 0.18 eV on average (8%), and missed our mark on the changes between like reactions (0.28 eV off, or about 100% of their mean size). On those molecules ωB97M-V (7%) and CCSD(T) (5%) met our marks. The highest step of one atom's removal didn't predict the measured activation energies of eight whole etches of Si and SiO₂, and missed our mark. Three of those, all by halogens or their atoms, had a stage for which no path to a stable product was found, and the other five were off by 0.8 eV on average (about 80%). These checks, and any counts of repeated searches, are from calculations in our DFT code, another code. The quickest 26 of 28 steps that were searched afresh in both codes had the same sort of outcome, though in one a search found only a part of the path. Their r²SCAN+rVV10 barriers and other energies differed by a mean 0.018 eV (under 2%), and by at most 0.05 eV but for two reaction energies (0.13 and 0.28 eV), whose searches probably found different products. The other 2 weren't compared. RPBE has no dispersion term, so can put a state that dispersion binds, as it does a large adsorbed molecule, far too high. The methods' agreement is therefore also counted without it. A value “on a cluster” is a hybrid's on the slab, corrected to the named method on a cluster that is cut from it, and so isn't independent of that hybrid's."], "members": [{"member": "Ge(100)-(2×1), with one H on each dimer atom; site 1; (*Ge)₂(*GeH)GeH; bond to H", "r²SCAN+rVV10": 0.94, "HSE06-D3(BJ)": 0.96, "rev-vdW-DF2": 0.7, "RPBE": 1.12, "ωB97M-V on a cluster": 1.03}, {"member": "Ge(110), with one H on each top Ge atom; site 1; (*Ge)(*GeH)₂GeH; bond to H", "r²SCAN+rVV10": 1.13, "CCSD(T) on a cluster": 1.46, "HSE06-D3(BJ)": 1.2, "rev-vdW-DF2": 0.98, "RPBE": 1.19, "ωB97M-V on a cluster": 1.32}, {"member": "Ge(111), with one H on each top Ge atom; site 1; (*Ge)₃GeH; bond to H", "r²SCAN+rVV10": 1.01, "CCSD(T) on a cluster": 1.33, "HSE06-D3(BJ)": 1.07, "rev-vdW-DF2": 0.88, "RPBE": 1.23, "ωB97M-V on a cluster": 1.18}, {"member": "Si(110), with one H on each top Si atom; site 1; (*Si)(*SiH)₂SiH; bond to H", "r²SCAN+rVV10": 1.21, "CCSD(T) on a cluster": 1.48, "HSE06-D3(BJ)": 1.25, "rev-vdW-DF2": 1.11, "RPBE": 1.38, "ωB97M-V on a cluster": 1.38}], "agreement": {"margin": 0.03, "all methods but RPBE and ωB97M-V on a cluster and CCSD(T) on a cluster": {"on_each_member's_sign": {"agree": 4, "disagree": 0}, "on_each_pair's_order": {"agree": 6, "disagree": 0}}, "all methods": {"on_each_member's_sign": {"agree": 4, "disagree": 0}, "on_each_pair's_order": {"agree": 4, "disagree": 1, "too_close_to_tell": 1}}, "HSE06-D3(BJ) against r²SCAN+rVV10": {"on_each_member's_sign": {"agree": 4, "disagree": 0}, "on_each_pair's_order": {"agree": 6, "disagree": 0}, "mean_difference": 0.0475, "mean_absolute_difference_as_percent_of_the_mean_size": 4.4, "mean_absolute_difference_in_changes_between_members_as_percent_of_their_mean_size": 18.3}, "rev-vdW-DF2 against r²SCAN+rVV10": {"on_each_member's_sign": {"agree": 4, "disagree": 0}, "on_each_pair's_order": {"agree": 6, "disagree": 0}, "mean_difference": -0.155, "mean_absolute_difference_as_percent_of_the_mean_size": 14.5, "mean_absolute_difference_in_changes_between_members_as_percent_of_their_mean_size": 47.3}, "RPBE against r²SCAN+rVV10": {"on_each_member's_sign": {"agree": 4, "disagree": 0}, "on_each_pair's_order": {"agree": 5, "disagree": 1}, "mean_difference": 0.158, "mean_absolute_difference_as_percent_of_the_mean_size": 14.7, "mean_absolute_difference_in_changes_between_members_as_percent_of_their_mean_size": 52.7}, "ωB97M-V on a cluster against r²SCAN+rVV10": {"on_each_member's_sign": {"agree": 4, "disagree": 0}, "on_each_pair's_order": {"agree": 6, "disagree": 0}, "mean_difference": 0.155, "mean_absolute_difference_as_percent_of_the_mean_size": 14.5, "mean_absolute_difference_in_changes_between_members_as_percent_of_their_mean_size": 32.3}, "CCSD(T) on a cluster against r²SCAN+rVV10": {"on_each_member's_sign": {"agree": 3, "disagree": 0}, "on_each_pair's_order": {"agree": 2, "disagree": 0, "too_close_to_tell": 1}, "mean_difference": 0.307, "mean_absolute_difference_as_percent_of_the_mean_size": 27.5, "mean_absolute_difference_in_changes_between_members_as_percent_of_their_mean_size": 30.0}}}, {"quantity": "the saddle's energy from the gas, in eV", "methods_and_checks": ["Plane-wave PAW DFT on slabs in VASP 6.6.1, with no zero-point terms. A learned potential proposed the structures, r²SCAN+rVV10 converged them, and any other method is a single point on those. Where 17 saddles from the same search were set against experiments, mostly for small molecules on silicon and metals, r²SCAN+rVV10's energy from the gas was off by 0.38 eV on average (70% of their mean size), and too low in 16. Against seven measured activation energies of eliminations from silanes, halodisilanes and germanes in the gas, r²SCAN+rVV10 with zero-point terms was off by 0.18 eV on average (8%), and missed our mark on the changes between like reactions (0.28 eV off, or about 100% of their mean size). On those molecules ωB97M-V (7%) and CCSD(T) (5%) met our marks. The highest step of one atom's removal didn't predict the measured activation energies of eight whole etches of Si and SiO₂, and missed our mark. Three of those, all by halogens or their atoms, had a stage for which no path to a stable product was found, and the other five were off by 0.8 eV on average (about 80%). These checks, and any counts of repeated searches, are from calculations in our DFT code, another code. The quickest 26 of 28 steps that were searched afresh in both codes had the same sort of outcome, though in one a search found only a part of the path. Their r²SCAN+rVV10 barriers and other energies differed by a mean 0.018 eV (under 2%), and by at most 0.05 eV but for two reaction energies (0.13 and 0.28 eV), whose searches probably found different products. The other 2 weren't compared. RPBE has no dispersion term, so can put a state that dispersion binds, as it does a large adsorbed molecule, far too high. The methods' agreement is therefore also counted without it. A value “on a cluster” is a hybrid's on the slab, corrected to the named method on a cluster that is cut from it, and so isn't independent of that hybrid's."], "members": [{"member": "Ge(100)-(2×1), with one H on each dimer atom; site 1; (*Ge)₂(*GeH)GeH; bond to H", "r²SCAN+rVV10": 0.74, "HSE06-D3(BJ)": 0.66, "rev-vdW-DF2": 0.49, "RPBE": 1.12, "ωB97M-V on a cluster": 0.8}, {"member": "Ge(110), with one H on each top Ge atom; site 1; (*Ge)(*GeH)₂GeH; bond to H", "r²SCAN+rVV10": 0.97, "CCSD(T) on a cluster": 1.3, "HSE06-D3(BJ)": 0.99, "rev-vdW-DF2": 0.81, "RPBE": 1.19, "ωB97M-V on a cluster": 1.17}, {"member": "Ge(111), with one H on each top Ge atom; site 1; (*Ge)₃GeH; bond to H", "r²SCAN+rVV10": 0.87, "CCSD(T) on a cluster": 1.18, "HSE06-D3(BJ)": 0.86, "rev-vdW-DF2": 0.72, "RPBE": 1.23, "ωB97M-V on a cluster": 1.04}, {"member": "Si(110), with one H on each top Si atom; site 1; (*Si)(*SiH)₂SiH; bond to H", "r²SCAN+rVV10": 1.08, "CCSD(T) on a cluster": 1.35, "HSE06-D3(BJ)": 1.07, "rev-vdW-DF2": 0.97, "RPBE": 1.38, "ωB97M-V on a cluster": 1.26}], "agreement": {"margin": 0.03, "all methods but RPBE and ωB97M-V on a cluster and CCSD(T) on a cluster": {"on_each_member's_sign": {"agree": 4, "disagree": 0}, "on_each_pair's_order": {"agree": 6, "disagree": 0}}, "all methods": {"on_each_member's_sign": {"agree": 4, "disagree": 0}, "on_each_pair's_order": {"agree": 5, "disagree": 1}}, "HSE06-D3(BJ) against r²SCAN+rVV10": {"on_each_member's_sign": {"agree": 4, "disagree": 0}, "on_each_pair's_order": {"agree": 6, "disagree": 0}, "mean_difference": -0.02, "mean_absolute_difference_as_percent_of_the_mean_size": 3.3, "mean_absolute_difference_in_changes_between_members_as_percent_of_their_mean_size": 26.8}, "rev-vdW-DF2 against r²SCAN+rVV10": {"on_each_member's_sign": {"agree": 4, "disagree": 0}, "on_each_pair's_order": {"agree": 6, "disagree": 0}, "mean_difference": -0.168, "mean_absolute_difference_as_percent_of_the_mean_size": 18.3, "mean_absolute_difference_in_changes_between_members_as_percent_of_their_mean_size": 38.4}, "RPBE against r²SCAN+rVV10": {"on_each_member's_sign": {"agree": 4, "disagree": 0}, "on_each_pair's_order": {"agree": 5, "disagree": 1}, "mean_difference": 0.315, "mean_absolute_difference_as_percent_of_the_mean_size": 34.4, "mean_absolute_difference_in_changes_between_members_as_percent_of_their_mean_size": 48.2}, "ωB97M-V on a cluster against r²SCAN+rVV10": {"on_each_member's_sign": {"agree": 4, "disagree": 0}, "on_each_pair's_order": {"agree": 6, "disagree": 0}, "mean_difference": 0.152, "mean_absolute_difference_as_percent_of_the_mean_size": 16.7, "mean_absolute_difference_in_changes_between_members_as_percent_of_their_mean_size": 38.4}, "CCSD(T) on a cluster against r²SCAN+rVV10": {"on_each_member's_sign": {"agree": 3, "disagree": 0}, "on_each_pair's_order": {"agree": 3, "disagree": 0}, "mean_difference": 0.303, "mean_absolute_difference_as_percent_of_the_mean_size": 31.2, "mean_absolute_difference_in_changes_between_members_as_percent_of_their_mean_size": 28.6}}}, {"quantity": "the adsorption energy, in eV", "methods_and_checks": ["Plane-wave PAW DFT on slabs in VASP 6.6.1, with no zero-point terms. A learned potential proposed the structures, r²SCAN+rVV10 converged them, and any other method is a single point on those. Where 17 saddles from the same search were set against experiments, mostly for small molecules on silicon and metals, r²SCAN+rVV10's energy from the gas was off by 0.38 eV on average (70% of their mean size), and too low in 16. Against seven measured activation energies of eliminations from silanes, halodisilanes and germanes in the gas, r²SCAN+rVV10 with zero-point terms was off by 0.18 eV on average (8%), and missed our mark on the changes between like reactions (0.28 eV off, or about 100% of their mean size). On those molecules ωB97M-V (7%) and CCSD(T) (5%) met our marks. The highest step of one atom's removal didn't predict the measured activation energies of eight whole etches of Si and SiO₂, and missed our mark. Three of those, all by halogens or their atoms, had a stage for which no path to a stable product was found, and the other five were off by 0.8 eV on average (about 80%). These checks, and any counts of repeated searches, are from calculations in our DFT code, another code. The quickest 26 of 28 steps that were searched afresh in both codes had the same sort of outcome, though in one a search found only a part of the path. Their r²SCAN+rVV10 barriers and other energies differed by a mean 0.018 eV (under 2%), and by at most 0.05 eV but for two reaction energies (0.13 and 0.28 eV), whose searches probably found different products. The other 2 weren't compared. RPBE has no dispersion term, so can put a state that dispersion binds, as it does a large adsorbed molecule, far too high. The methods' agreement is therefore also counted without it. A value “on a cluster” is a hybrid's on the slab, corrected to the named method on a cluster that is cut from it, and so isn't independent of that hybrid's."], "members": [{"member": "Ge(100)-(2×1), with one H on each dimer atom; site 1; (*Ge)₂(*GeH)GeH; bond to H", "r²SCAN+rVV10": -0.21, "HSE06-D3(BJ)": -0.3, "rev-vdW-DF2": -0.22, "RPBE": 0.16, "ωB97M-V on a cluster": -0.23}, {"member": "Ge(110), with one H on each top Ge atom; site 1; (*Ge)(*GeH)₂GeH; bond to H", "r²SCAN+rVV10": -0.16, "CCSD(T) on a cluster": -0.16, "HSE06-D3(BJ)": -0.22, "rev-vdW-DF2": -0.17, "RPBE": 0.05, "ωB97M-V on a cluster": -0.15}, {"member": "Ge(111), with one H on each top Ge atom; site 1; (*Ge)₃GeH; bond to H", "r²SCAN+rVV10": -0.14, "CCSD(T) on a cluster": -0.15, "HSE06-D3(BJ)": -0.21, "rev-vdW-DF2": -0.16, "RPBE": 0.05, "ωB97M-V on a cluster": -0.14}, {"member": "Si(110), with one H on each top Si atom; site 1; (*Si)(*SiH)₂SiH; bond to H", "r²SCAN+rVV10": -0.13, "CCSD(T) on a cluster": -0.13, "HSE06-D3(BJ)": -0.18, "rev-vdW-DF2": -0.15, "RPBE": 0.04, "ωB97M-V on a cluster": -0.12}], "agreement": {"margin": 0.03, "all methods but RPBE and ωB97M-V on a cluster and CCSD(T) on a cluster": {"on_each_member's_sign": {"agree": 4, "disagree": 0}, "on_each_pair's_order": {"agree": 3, "disagree": 0, "too_close_to_tell": 3}}, "all methods": {"on_each_member's_sign": {"agree": 0, "disagree": 4}, "on_each_pair's_order": {"agree": 0, "disagree": 3, "too_close_to_tell": 3}}, "HSE06-D3(BJ) against r²SCAN+rVV10": {"on_each_member's_sign": {"agree": 4, "disagree": 0}, "on_each_pair's_order": {"agree": 3, "disagree": 0, "too_close_to_tell": 3}, "mean_difference": -0.0675, "mean_absolute_difference_as_percent_of_the_mean_size": 42.2, "mean_absolute_difference_in_changes_between_members_as_percent_of_their_mean_size": 50.0}, "rev-vdW-DF2 against r²SCAN+rVV10": {"on_each_member's_sign": {"agree": 4, "disagree": 0}, "on_each_pair's_order": {"agree": 3, "disagree": 0, "too_close_to_tell": 3}, "mean_difference": -0.015, "mean_absolute_difference_as_percent_of_the_mean_size": 9.4, "mean_absolute_difference_in_changes_between_members_as_percent_of_their_mean_size": 15.4}, "RPBE against r²SCAN+rVV10": {"on_each_member's_sign": {"agree": 0, "disagree": 4}, "on_each_pair's_order": {"agree": 0, "disagree": 3, "too_close_to_tell": 3}, "mean_difference": 0.235, "mean_absolute_difference_as_percent_of_the_mean_size": 146.9, "mean_absolute_difference_in_changes_between_members_as_percent_of_their_mean_size": 238.5}, "ωB97M-V on a cluster against r²SCAN+rVV10": {"on_each_member's_sign": {"agree": 4, "disagree": 0}, "on_each_pair's_order": {"agree": 3, "disagree": 0, "too_close_to_tell": 3}, "mean_difference": 0.0, "mean_absolute_difference_as_percent_of_the_mean_size": 6.3, "mean_absolute_difference_in_changes_between_members_as_percent_of_their_mean_size": 38.5}, "CCSD(T) on a cluster against r²SCAN+rVV10": {"on_each_member's_sign": {"agree": 3, "disagree": 0}, "on_each_pair's_order": {"agree": 0, "disagree": 0, "too_close_to_tell": 3}, "mean_difference": -0.00333, "mean_absolute_difference_as_percent_of_the_mean_size": 2.3, "mean_absolute_difference_in_changes_between_members_as_percent_of_their_mean_size": null}}}, {"quantity": "the reaction energy, in eV", "methods_and_checks": ["Plane-wave PAW DFT on slabs in VASP 6.6.1, with no zero-point terms. A learned potential proposed the structures, r²SCAN+rVV10 converged them, and any other method is a single point on those. Where 17 saddles from the same search were set against experiments, mostly for small molecules on silicon and metals, r²SCAN+rVV10's energy from the gas was off by 0.38 eV on average (70% of their mean size), and too low in 16. Against seven measured activation energies of eliminations from silanes, halodisilanes and germanes in the gas, r²SCAN+rVV10 with zero-point terms was off by 0.18 eV on average (8%), and missed our mark on the changes between like reactions (0.28 eV off, or about 100% of their mean size). On those molecules ωB97M-V (7%) and CCSD(T) (5%) met our marks. The highest step of one atom's removal didn't predict the measured activation energies of eight whole etches of Si and SiO₂, and missed our mark. Three of those, all by halogens or their atoms, had a stage for which no path to a stable product was found, and the other five were off by 0.8 eV on average (about 80%). These checks, and any counts of repeated searches, are from calculations in our DFT code, another code. The quickest 26 of 28 steps that were searched afresh in both codes had the same sort of outcome, though in one a search found only a part of the path. Their r²SCAN+rVV10 barriers and other energies differed by a mean 0.018 eV (under 2%), and by at most 0.05 eV but for two reaction energies (0.13 and 0.28 eV), whose searches probably found different products. The other 2 weren't compared. RPBE has no dispersion term, so can put a state that dispersion binds, as it does a large adsorbed molecule, far too high. The methods' agreement is therefore also counted without it. A value “on a cluster” is a hybrid's on the slab, corrected to the named method on a cluster that is cut from it, and so isn't independent of that hybrid's."], "members": [{"member": "Ge(100)-(2×1), with one H on each dimer atom; site 1; (*Ge)₂(*GeH)GeH; bond to H", "r²SCAN+rVV10": -0.89, "HSE06-D3(BJ)": -0.9, "rev-vdW-DF2": -0.93, "RPBE": -0.71, "ωB97M-V on a cluster": -0.83}, {"member": "Ge(110), with one H on each top Ge atom; site 1; (*Ge)(*GeH)₂GeH; bond to H", "r²SCAN+rVV10": -0.9, "CCSD(T) on a cluster": -0.86, "HSE06-D3(BJ)": -0.92, "rev-vdW-DF2": -0.95, "RPBE": -0.61, "ωB97M-V on a cluster": -0.88}, {"member": "Ge(111), with one H on each top Ge atom; site 1; (*Ge)₃GeH; bond to H", "r²SCAN+rVV10": -0.93, "CCSD(T) on a cluster": -0.88, "HSE06-D3(BJ)": -0.94, "rev-vdW-DF2": -0.98, "RPBE": -0.71, "ωB97M-V on a cluster": -0.91}, {"member": "Si(110), with one H on each top Si atom; site 1; (*Si)(*SiH)₂SiH; bond to H", "r²SCAN+rVV10": -0.88, "CCSD(T) on a cluster": -0.88, "HSE06-D3(BJ)": -0.91, "rev-vdW-DF2": -0.92, "RPBE": -0.57, "ωB97M-V on a cluster": -0.9}], "agreement": {"margin": 0.03, "all methods but RPBE and ωB97M-V on a cluster and CCSD(T) on a cluster": {"on_each_member's_sign": {"agree": 4, "disagree": 0}, "on_each_pair's_order": {"agree": 1, "disagree": 0, "too_close_to_tell": 5}}, "all methods": {"on_each_member's_sign": {"agree": 4, "disagree": 0}, "on_each_pair's_order": {"agree": 0, "disagree": 2, "too_close_to_tell": 4}}, "HSE06-D3(BJ) against r²SCAN+rVV10": {"on_each_member's_sign": {"agree": 4, "disagree": 0}, "on_each_pair's_order": {"agree": 1, "disagree": 0, "too_close_to_tell": 5}, "mean_difference": -0.0175, "mean_absolute_difference_as_percent_of_the_mean_size": 1.9, "mean_absolute_difference_in_changes_between_members_as_percent_of_their_mean_size": null}, "rev-vdW-DF2 against r²SCAN+rVV10": {"on_each_member's_sign": {"agree": 4, "disagree": 0}, "on_each_pair's_order": {"agree": 2, "disagree": 0, "too_close_to_tell": 4}, "mean_difference": -0.045, "mean_absolute_difference_as_percent_of_the_mean_size": 5.0, "mean_absolute_difference_in_changes_between_members_as_percent_of_their_mean_size": null}, "RPBE against r²SCAN+rVV10": {"on_each_member's_sign": {"agree": 4, "disagree": 0}, "on_each_pair's_order": {"agree": 1, "disagree": 0, "too_close_to_tell": 5}, "mean_difference": 0.25, "mean_absolute_difference_as_percent_of_the_mean_size": 27.8, "mean_absolute_difference_in_changes_between_members_as_percent_of_their_mean_size": null}, "ωB97M-V on a cluster against r²SCAN+rVV10": {"on_each_member's_sign": {"agree": 4, "disagree": 0}, "on_each_pair's_order": {"agree": 1, "disagree": 0, "too_close_to_tell": 5}, "mean_difference": 0.02, "mean_absolute_difference_as_percent_of_the_mean_size": 3.3, "mean_absolute_difference_in_changes_between_members_as_percent_of_their_mean_size": null}, "CCSD(T) on a cluster against r²SCAN+rVV10": {"on_each_member's_sign": {"agree": 3, "disagree": 0}, "on_each_pair's_order": {"agree": 0, "disagree": 0, "too_close_to_tell": 3}, "mean_difference": 0.03, "mean_absolute_difference_as_percent_of_the_mean_size": 3.3, "mean_absolute_difference_in_changes_between_members_as_percent_of_their_mean_size": 100.0}}}]}